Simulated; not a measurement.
{"formula": "CaLaAgTe3", "space_group": "P2_1/m", "property": "point defect", "of": {"defect": "Ag vacancy"}, "method": {"name": "r²SCAN+rVV10 supercell at one k-point, searched from several starting structures in PBEsol, corrected for its size, and set against HSE06's band edges", "program": "VASP 6.6.1, with our DFT code for the band edges and the permittivity, and pydefect 0.10.1 for the correction"}, "notes": ["Charges from +1 to −1 were calculated, in a supercell of 48 atoms whose images lie 11.7 Å apart. There, at one mean-value k-point, away from Γ, VASP relaxed seven defect structures with PBEsol, and then, with r²SCAN+rVV10, the best at each charge that the defect held. A relaxation stops, often at its first step in the second functional, once it is predicted to gain under 4 meV more in the first or 8 meV in the second, and that gain is counted. One that runs out of steps may have up to 50 meV left. The size correction (after Kumagai and Oba) uses a static permittivity of 12.6 to 17.5 by axis.", "The remaining notes are on the crystal's structure and ground state.", "r²SCAN+rVV10 puts Cu's and Ag's filled d levels too high, so such a compound's gap is typically 0.6 to 1.1 eV too narrow, and can close.", "With spin–orbit coupling a gap in r²SCAN+rVV10 is usually too narrow, so it needn't be nearer the real one than the gap without."], "caution": "Some of these results are doubtful; see the notes after them.", "values": {"host_band_gap_eV": 1.25, "stable_charges": [0, -1], "transition_levels": [{"charges": "0/-1", "above_valence_band_eV": 0.03, "below_conduction_band_eV": 1.22, "kind": "shallow acceptor"}], "formation_energy_with_fermi_level_at_valence_band_top_eV": {"0": 1.12, "-1": 1.15}, "formation_energy_with_fermi_level_in_mid_gap_eV": 0.52, "growth_for_these_energies": {"favours_the_defect": "most", "chemical_potentials_from_elements_at_0_K_eV": {"Ag": 0.0}, "in_equilibrium_with": ["the phases into which the crystal would decompose, in its place", "elemental Ag"]}}, "structure": {"cell": {"a": 8.944, "b": 4.37, "c": 9.805, "beta": 102.97}, "sites": [["Ag", "2e", 0.0803, 0.25, 0.0794], ["Ca", "2e", 0.6685, 0.25, 0.6651], ["La", "2e", 0.1865, 0.25, 0.7419], ["Te", "2e", 0.0867, 0.25, 0.3697], ["Te", "2e", 0.5815, 0.25, 0.3374], ["Te", "2e", 0.7459, 0.25, 0.9963]], "relaxed_in": "r²SCAN+rVV10", "starting_structure": "a calculated one from the Alexandria database"}, "ground_state": {"method": "r²SCAN+rVV10", "program": "our DFT code", "energy_above_hull_meV_per_atom": 21, "magnetic_order": "none"}, "notes_on_the_results": {"notes": ["Aligned by the mean electrostatic potential, HSE06's valence-band top lies 0.23 eV below r²SCAN+rVV10's, and its conduction-band bottom 0.07 eV above r²SCAN+rVV10's, whose gap is 0.95 eV with the supercell's settings. These values leave out spin–orbit coupling, which narrows the ground state's gap by 0.20 eV. Unless it is said below, a deep level stays put while those edges move, so its depth changes by that edge's shift.", "The level (0/−1) is shallow: no deeper state of its hole was found by a search that began in PBEsol, and a hydrogen-like model with a calculated band mass of 0.52 free-electron masses binds it by roughly 0.031 eV.", "At a charge of −1, its 4 nearest Te (at first 2.83 to 2.92 Å away) move by under 0.05 Å on average, and its 2 nearest Ag (at first 2.87 Å away) move about 0.05 Å inwards.", "These energies put the crystal 21 meV per atom above its competing phases of other formulas, which is within the functional's error, so it is taken as level with them, which narrows the chemical potentials' range or fixes them.", "Much of the conduction-band bottom lies on La, whose 4f levels r²SCAN+rVV10 misplaces, so the defect's levels are less sure than usual.", "With the Fermi level less than 0.11 eV below the conduction-band bottom its energy is below zero, so it would form until it had pushed the Fermi level back."], "on_the_method": {"known_error": "This sort of defect wasn't checked systematically, but donors' levels deeper than 0.1 eV were 0.4 eV from measured ones on average, and anion vacancies' 0.6 eV; formation energies were 0.5 eV off for Schottky and Frenkel pairs, nearly all in halides, and a like calculation of neutral oxygen vacancies was 0.8 eV off."}}, "run_times": {"this_property": ["Our DFT code, r²SCAN single point, 2 runs (12 atoms): 14 s (24 k-points) and 23 s (100 k-points) on 4 vCPUs (AMD EPYC).", "Our DFT code, r²SCAN single point with band energies, 2 runs (12 atoms, 72 k-points): 11 s (bands at 33 k-points) and 19 s (bands at 124 k-points) on 16 vCPUs (AMD EPYC).", "Our DFT code, r²SCAN single point with band energies, 2 runs (12 atoms): 15 s (48 k-points, bands at 4 k-points) and 20 s (72 k-points, bands at 22 k-points) on 4 vCPUs.", "Our DFT code, HSE06 single point with band energies (12 atoms, 48 k-points, bands at 3 k-points): 2.3 min on 32 vCPUs (Intel Xeon).", "Our DFT code, HSE06 single point (12 atoms, 48 k-points): 97 s on 32 vCPUs (Intel Xeon).", "Our DFT code, r²SCAN DFPT Γ-point phonons, permittivity and Born charges with their ground state (12 atoms, 72 k-points, further k-points of its own for the field's response): 1.9 min on 16 vCPUs (AMD EPYC).", "pydefect, finite-size charge corrections, 12 runs: 2 to 3 s each on 4 vCPUs, summing to 31 s.", "Its runs, timed or not, include those on the perfect crystal, and any on an element, but not those behind its hull of competing phases."]}}